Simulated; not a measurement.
{"formula": "LaPtAu4", "space_group": "R3m", "property": "Bader charges", "method": {"name": "r²SCAN, with Bader's analysis of the density", "program": "our DFT code", "known_error": "In our tests on over 100 crystals, our DFT code's and VASP's mean charges of an element differed by 0.01 e in the median, and by about 0.3 e at most, in perchlorates, where our DFT code's match a calculation with all the electrons."}, "notes": ["Sites are numbered by element in the order of the structure's list, and are given only where an element's atoms differ by 0.05 e or more.", "A Bader charge is not an oxidation state: in a salt it's usually smaller, and in an alloy it also counts how the atoms share the space.", "Our own script averages the atoms' charges, and gives any maximum of the density on a bond between two like atoms of a non-metal or metalloid to those atoms.", "Electrons between the atoms, as in an electride, count as an atom's unless the density has a maximum there.", "The values leave out spin–orbit coupling."], "values": {"mean_charges_e": {"La": 1.75, "Pt": -0.49, "Au": -0.32}, "charges_of_unlike_sites_e": {"Au1": -0.37, "Au2": -0.3}, "mean_basin_volumes_Å3": {"La": 19.5, "Pt": 19.7, "Au": 20.0}}, "structure": {"cell": {"a": 5.529, "c": 13.534}, "sites": [["La", "3a", 0, 0, 0], ["Pt", "3a", 0, 0, 0.3725], ["Au", "3a", 0, 0, 0.7478], ["Au", "9b", 0.1676, 0.8324, 0.2051]], "relaxed_in": "r²SCAN", "starting_structure": "a calculated one, made by putting other elements into a structure from the Materials Project or the Crystallography Open Database and relaxing it with the learned potential PET-OMat"}, "ground_state": {"method": "r²SCAN", "program": "our DFT code", "energy_above_hull_meV_per_atom": 11, "magnetic_order": "none"}, "run_times": {"this_property": ["Our DFT code, r²SCAN single point with Bader charges (6 atoms, 9×9×9 k-mesh): 26 s on 4 vCPUs (AMD EPYC)."]}}